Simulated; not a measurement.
{"formula": "BiCuOSe", "space_group": "P4/nmm", "property": "the elastic constants, and the bulk, shear and Young's moduli", "method": {"name": "small strains, starting from the crystal as relaxed in PBE", "program": "our DFT code", "run_in": "PBE", "as_run": ["Our DFT code strained the relaxed crystal, in PBE."], "in_general": "The cell is strained slightly along each independent direction, its atoms are relaxed, and the elastic constants are read from the stresses, in the ground state's own method and magnetic order. The moduli are Hill's means for a dense polycrystal at 0 K. They say how a perfect crystal gives at first, and nothing of when it yields or breaks. Our DFT code, VASP or ABINIT gives the forces and stresses, and our own scripts fit the constants to them. Outside our DFT code they also relax the atoms, and they correct VASP's stress for its cutoff."}, "notes": ["Our DFT code strained the relaxed crystal, in PBE."], "structure": {"origin_choice": 2, "cell": {"a": 3.952, "c": 9.112}, "sites": [["Bi", "2c", 0.25, 0.25, 0.3606], ["Cu", "2a", 0.75, 0.25, 0], ["O", "2b", 0.75, 0.25, 0.5], ["Se", "2c", 0.25, 0.25, 0.8275]], "relaxed_in": "PBE", "starting_structure": "a calculated one from the Materials Project"}, "values": {"bulk_modulus_in_GPa": 75, "shear_modulus_in_GPa": 29, "Young's_modulus_in_GPa": 78}, "notes_on_the_results": {"notes": ["Elastic constants in GPa (atoms relaxed under strains of about 1%, x along a and y in the plane of a and b): C₁₁ = 136, C₁₂ = 57.5, C₁₃ = 53.4, C₃₃ = 90.7, C₄₄ = 23.5, C₆₆ = 38.7.", "A polycrystal, by Hill's mean: bulk modulus 75.1 GPa, shear modulus 29.4 GPa, Young's modulus 78.1 GPa, Poisson's ratio 0.33."]}, "run_times": {"this_calculation": ["Our DFT code, PBE relaxation in a fixed cell for the elastic constants, 4 runs (8 atoms, 2,312 k-points): from 31 s (4 steps) to 1.9 min (5 steps) on 16 vCPUs, summing to 4.7 min."]}}